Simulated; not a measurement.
{"formula": "Ba2ZnSi2O7", "space_group": "C2/c", "property": "point defect", "of": {"defect": "Pr on Ba's site"}, "method": {"name": "HSE06 supercell at one k-point, with the atoms held where r²SCAN left them after a search in PBEsol, and corrected for its size, with the 4f electrons of Pr held in the core, as many as Pr³⁺ has", "program": "VASP 6.6.1, with our DFT code for the band gap and the permittivities, and pydefect 0.10.1 for the correction", "known_error": "This sort of defect wasn't checked systematically, but donors' levels deeper than 0.1 eV were 0.3 eV from measured ones on average, and anion vacancies' 0.5 eV; any level at which the 4f shell of Pr gains or loses an electron is missing, and so is any charge that needs one."}, "notes": ["Charges from +1 to −1 were calculated, in a supercell of 72 atoms whose images lie 9.6 Å apart. There, at one mean-value k-point, away from Γ, VASP relaxed eleven defect structures with PBEsol, and then, with r²SCAN, the best at each charge that the defect held. A relaxation stops, often at its first step in the second functional, once it is predicted to gain under 4 meV more in the first or 8 meV in the second, and that gain is counted. One that runs out of steps may have up to 50 meV left. The size correction (after Kumagai and Oba) uses a static permittivity of 7.6 to 9.8 by axis.", "Only the nearest neighbours are listed, so longer bonds may be left out.", "The remaining notes are on the crystal's structure and ground state.", "The gap in r²SCAN is typically 20 to 30% too narrow, by our tests."], "caution": "Some of these results are doubtful; see the notes after them.", "values": {"host_band_gap_eV": 5.92, "stable_charges": [1, 0], "further_charges_may_be_stable": true, "transition_levels": [{"charges": "+1/0", "above_valence_band_eV": null, "below_conduction_band_eV": null}]}, "structure": {"cell": {"a": 8.44, "b": 10.74, "c": 8.448, "beta": 111.07}, "sites": [["Ba", "8f", 0.2263, 0.0424, 0.4738], ["Zn", "4e", 0, 0.7416, 0.25], ["Si", "8f", 0.1141, 0.2816, 0.1371], ["O", "4e", 0, 0.3333, 0.25], ["O", "8f", 0.0286, 0.3525, 0.9555], ["O", "8f", 0.1093, 0.1323, 0.1322], ["O", "8f", 0.199, 0.1573, 0.7649]], "relaxed_in": "r²SCAN", "starting_structure": "a measured one from the Crystallography Open Database"}, "ground_state": {"method": "r²SCAN", "program": "our DFT code", "energy_above_hull_meV_per_atom": 0, "magnetic_order": "none"}, "notes_on_the_results": {"notes": ["VASP then ran HSE06 on three of the defect's structures and on the perfect cell, with the atoms held. Those are the states that were stable in r²SCAN or might become so, and the hybrid hasn't tested any other charge. The valence-band top is the perfect cell's highest level, moved by r²SCAN's step from its k-point to the true top, and the gap of 5.9 eV is HSE06's by our DFT code.", "As the Fermi level rises through the gap, the defect's charge goes from +1 to 0. (+1/0) isn't settled: at a charge of 0, the study in r²SCAN, with self-interaction taken out, traps its electron, and the hybrid binds it less than that study does, and by under 0.6 eV if at all, on a structure from that study. It isn't known whether the defect can turn negative.", "Counting from the valence-band top, the study from r²SCAN's energies, in the same gap, has (+1/0) at 4.89 eV. That study's energy at a charge of 0 isn't plain r²SCAN's, whose self-interaction tends to spread a carrier. The trapped electron's energy is taken from its orbital, as calculated in the same structure without that carrier. Not all of that study's levels are settled.", "At a charge of +1, it has 8 O at 2.46 to 2.84 Å, where Ba had 8 O at 2.69 to 2.95 Å.", "With self-interaction taken out, the study in r²SCAN traps an electron 1.03 eV from the conduction-band bottom, at a charge of 0. Methods can differ by half an eV or more on such a carrier, even on one structure.", "The 4f electrons of Pr are held in the core, so any band edge, level or trapping that they would bring is left out. At a charge of −1 the extra electrons spread widely from each of the search's usual starting structures that settled in PBEsol, whose conduction band lies too low. So four distorted starting structures were relaxed again at a k-point where that band lies 0.38 eV higher. The lowest structure that kept those electrons localised was relaxed in r²SCAN at the usual k-point, and kept them there too.", "These further numbers aren't settled. A state at a charge of 0 isn't counted, since a carrier is bound less than in r²SCAN with its self-interaction taken out. If it is counted, then by HSE06's own states, at +1 and 0, (+1/0) lies 0.56 eV below the conduction-band bottom.", "No starting structure put a second electron into the first one's distortion, so a state with two may lie lower than any here, which would deepen its level or add one.", "HSE06 often makes so wide a gap too narrow, by a few tenths of an eV or, in the widest, by over 2 eV, so levels may lie further from one edge or both than is given, and one just inside the true gap may be missed."]}, "run_times": {"this_property": ["Our DFT code, r²SCAN single point (24 atoms, 30 k-points): 13 s on 4 vCPUs (AMD EPYC).", "Our DFT code, HSE06 single point with band energies (24 atoms, 18 k-points, bands at 1 k-point): 77 s on 16 vCPUs (AMD EPYC).", "Our DFT code, r²SCAN single point with band energies (24 atoms, 63 k-points, bands at 4 k-points): 9 s on 16 vCPUs (AMD EPYC).", "Our DFT code, r²SCAN DFPT Γ-point phonons, permittivity and Born charges with their ground state (24 atoms, 30 k-points, further k-points of its own for the field's response): 55 s on 16 vCPUs (Intel Xeon).", "pydefect, finite-size charge corrections, 18 runs: 3 to 5 s each on 4 vCPUs (AMD EPYC), summing to 61 s.", "Its runs, timed or not, include those on the perfect crystal, and the semilocal search for the defect's structures."]}}